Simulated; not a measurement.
{"formula": "MgHfRuPt", "space_group": "F-43m", "property": "optical response and colour of a metal", "method": {"name": "r²SCAN", "program": "dft", "known_error": "In our tests on 21 metals, its reflectance near 633 nm missed the measured one by 4 percentage points in the median, but by 19 to 28 in copper, TiN and AuAl₂, and in an earlier test by 38 in VN."}, "notes": ["The spectrum is that of independent particles, without local fields or spin–orbit coupling. The free electrons' damping isn't calculated, but taken as 0.1 eV. The transitions between bands are smeared by 0.1 eV, and their lifetimes, which would smooth peaks and dips, are left out.", "A reflectance is a flat surface's at normal incidence, and the colour is that of its mirror reflection in daylight. They and ε are means over polarisations. The film is free-standing and has that mean ε, and the sunlight is AM1.5G. The sphere is far smaller than the wavelength, and a value for a range is a mean over photon energy. The dip is the lowest clear local minimum from 390 to 750 nm, and its place is only rough.", "The lowest plasmon is taken as the first energy at which ε₁ rises through zero with an ε₂ under 2, or under 5 if that zero is sharp. The strongest peak of energy loss can lie far higher. Over 8 eV ε₁ often grazes zero, so the plasmon can be many eV wide, and another zero could have counted. Its energy hasn't been tested against measurement."], "values": {"unscreened_plasma_energy_of_free_electrons_eV": 2.23, "lowest_plasmon_eV": 14.34, "interband_onset_eV": null, "reflectance_percent": {"450 nm": 40, "550 nm": 44, "633 nm": 48, "650 nm": 51}, "permittivity_at_633_nm": {"ε1": -1.1, "ε2": 13}, "dip_in_reflectance": {"wavelength_nm": 470, "reflectance_percent": 39}, "interband_ε2": {"0.5 eV": 100, "0.75 eV": 68, "1 eV": 55, "1.25 eV": 40, "1.5 eV": 27, "2 eV": 14, "3 eV": 12, "5 eV": 12}, "plasmonic_quality_−ε1/ε2_at_633_nm": 0.08, "colour_CIELAB": {"L*": 73, "a*": 4, "b*": 6, "C*": 7}, "sunlight_absorbed_by_an_opaque_piece_percent": 42, "daylight_through_a_10_nm_film_percent": 35, "absorption_of_a_small_sphere_in_water_um2_per_um3": {"400 to 700 nm": 18, "700 to 1350 nm": 4.6}, "mean_interband_ε2_from_800_to_2500_nm": 55}, "structure": {"cell": {"a": 6.372}, "sites": [["Mg", "4a", 0, 0, 0], ["Hf", "4b", 0.5, 0.5, 0.5], ["Ru", "4c", 0.25, 0.25, 0.25], ["Pt", "4d", 0.75, 0.75, 0.75]], "relaxed_in": "r²SCAN", "starting_structure": "a calculated one from the Alexandria database"}, "ground_state": {"method": "r²SCAN", "program": "dft", "energy_above_hull_meV_per_atom": 69, "magnetic_order": "none"}, "notes_on_the_results": {"notes": ["The mean ε₁ first rises through zero at 0.15 eV, but with an ε₂ of 177 that is too damped to count as a plasmon. The lowest zero that is sharp, or has little loss, is the plasmon at 14.34 eV.", "Up to 8 eV, the mean ε₂ of the transitions between bands has local peaks of 16 at 3.8 eV and 13 at 5.2 eV. It is already over 1 at 0.3 eV, the lowest energy that is looked at, so no onset is given. A clear window, in which it stays under 1 just above the plasmon, is looked for only where the plasmon lies under 5 eV.", "The absorption of a small sphere of it in water has no strong, clear peak between 0.5 and 5 eV, but rises to 37 μm² per μm³ by 5 eV. The sphere's plasmon needs ε₁ near −3.5 and a small ε₂.", "The remaining notes are on the crystal's structure and ground state.", "Spin–orbit coupling takes the ground state's density of states at the Fermi level from 0.10 to 0.07 per eV per atom."]}, "run_times": {"this_property": ["r²SCAN single point with independent-particle optics (4 atoms, 1,024 k-points, 72 bands, k·p interpolation between the k-points): 35 s on 4 vCPUs (Intel Xeon)."]}}